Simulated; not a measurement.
{"material": "amorphous SiO₂/largely crystalline HfO₂ with an oxide layer of 75% W and 25% Pb", "family": "dipole layers between amorphous silica and largely crystalline hafnia", "design": {"dopant": "Pb", "codopant": "W", "share": 75}, "added_cations_1e14_per_cm2": {"Pb": 1.81, "W": 5.44}, "method": "Learned potentials made this structure. NEP89 quenched the two films, and PET-MAD relaxed them, and then, with every mass set to 25 u, melted the middle of the stack at 5000 K, held it at 3200 K for 4.5 ps, cooled it to 1400 K in 9 ps and then to 100 K, and relaxed it. r²SCAN at 500 eV (PAW, Γ point, dipole correction) then relaxed it for up to 12 steps, towards 0.12 eV/Å. Atoms tagged 0 stayed where the potentials put them, and those tagged 2 moved as one body. The undoped stacks' and crystalline oxides' values were calculated beforehand in the DFT code, with the same PAW files. A threshold shift is the vacuum step of a blank, which is the same stack with a layer of HfO₂, less this stack's.", "check_against_measurements": "This method missed its check: for six elements, differences between mean shifts were 0.32 V off, where 0.25 was allowed and predicting no change gives 0.44. That supports a large change's direction, and not its size. The other quantities are unchecked. No measured shift was compared for Pb. No measured shift was compared for W.", "limits": "There is no silicon channel, gate metal or fixed charge, and the layer was put at the interface by hand. The potentials have no explicit long-range electrostatics. PET-MAD's energies favour large dipoles more than r²SCAN's do, so it probably exaggerates differences between layers. The slab's free faces can set its gap. The melt's height is fixed by an assumed volume for each oxide, which the added thickness mostly repeats.", "note": "This is one small glass. Its step scatters from glass to glass by 0.6 to 1.2 V, depending on the layer, so only the mean of many is a prediction. A state's shares are as the DFT code divides it among the atoms, and another division would give other shares.", "zero_of_the_shifts": "The blank only adds HfO₂ to HfO₂, which should shift nothing, yet its vacuum step lies 0.26 ± 0.05 V from that of the stack with no layer, for an unknown cause. So the zero of these shifts is unsure by about that much, and those from the blank were mostly more negative than the measured ones.", "threshold_shift_of_all_cells_V": {"mean": -0.523, "standard_error": 0.065, "cells": 128, "mean_from_the_stack_with_no_layer": -0.258}, "r2SCAN": {"vacuum_step_hafnia_less_silica_eV": -1.988, "slab_gap_eV": 2.429, "highest_filled_state_shares": {"O": 0.79, "Si": 0.03, "Hf": 0.0, "W": 0.0, "Pb": 0.18}, "lowest_empty_state_shares": {"O": 0.37, "Si": 0.0, "Hf": 0.06, "W": 0.57, "Pb": 0.0}, "threshold_shift_V": 0.344, "largest_force_left_eV_per_angstrom": 0.116, "dopants": {"Pb": {"effective_coordination_number": 2.14, "oxygen_bond_angstrom": 2.214, "share_of_its_oxygens_on_Si": 1.0, "share_of_its_oxygens_on_Hf": 0.0}, "W": {"effective_coordination_number": 4.62, "oxygen_bond_angstrom": 1.844, "share_of_its_oxygens_on_Si": 0.19, "share_of_its_oxygens_on_Hf": 0.59}}, "Si_O_Si_bridges": 42, "oxygens_on_one_Si": 12, "O_O_bonds": 0}, "structure_from_the_learned_potentials": {"cell_angstrom": [10.5, 10.5, 31.0], "elements": "O O O O O O Si Si Si O O O Si O Si Si Si Si O O O O O Si O O O Si O O Si O O O Si O O O Si O O Si O O O O O Si Si O Si O O O O O Si O O Si O Si O Si Si Si O O Si O O O O Hf Hf O Hf Hf O O Hf O O O Hf O O O O O O O Hf O Hf O O O O O Hf Hf O O O Hf Hf Hf O Hf O Hf O O O Hf O Hf O O O O O Hf O O O O O Hf O O Hf O Hf O O O Hf O O Hf Hf O O O O O O W O O O W O O Pb O O O W O W W O O O W O Pb O O", "tags": "1100110000001101000110000111010110110110110000010000101110000101010101111222211212222121212221212122212221121111211212122121111222121111111122121111111111111111111111111111", "positions_angstrom": [[7.813, 4.666, 12.455], [8.854, 7.217, 12.956], [2.245, 6.961, 6.207], [9.739, 0.756, 5.42], [1.309, 0.91, 11.253], [6.254, 10.413, 10.717], [4.377, 3.445, 6.988], [8.325, 4.834, 6.769], [2.793, 5.748, 7.135], [3.972, 4.904, 6.356], [1.731, 2.239, 9.058], [9.006, 8.667, 5.748], [1.812, 3.925, 13.867], [10.279, 9.485, 12.547], [6.05, 4.673, 8.996], [7.756, 5.993, 13.406], [5.438, 9.182, 6.825], [8.047, 7.608, 6.545], [8.058, 1.578, 7.191], [3.16, 2.744, 11.224], [4.047, 7.838, 10.797], [2.16, 9.079, 7.958], [0.265, 2.458, 6.997], [9.608, 6.411, 8.78], [4.755, 3.789, 8.548], [6.97, 3.842, 10.052], [2.704, 8.988, 17.6], [0.035, 10.404, 11.206], [3.973, 8.956, 6.149], [7.275, 2.034, 11.988], [6.451, 1.424, 7.069], [3.721, 0.535, 9.888], [5.417, 9.486, 21.928], [10.213, 9.863, 7.627], [7.561, 0.502, 11.516], [3.398, 5.284, 10.737], [1.187, 9.284, 5.55], [5.631, 6.083, 9.627], [3.786, 4.117, 11.791], [9.506, 5.06, 7.881], [9.531, 6.016, 10.32], [3.642, 8.152, 18.545], [5.422, 9.258, 8.468], [1.712, 4.614, 7.607], [3.032, 2.526, 6.875], [6.487, 8.022, 6.418], [5.645, 2.652, 6.357], [4.079, 6.525, 9.899], [9.346, 2.083, 6.331], [3.34, 6.514, 8.448], [2.411, 8.58, 6.422], [6.914, 4.845, 7.615], [7.678, 9.776, 12.638], [8.411, 7.38, 8.154], [0.483, 9.343, 10.097], [9.066, 0.545, 10.85], [2.509, 1.58, 10.333], [0.404, 7.352, 8.551], [8.251, 6.157, 5.832], [1.647, 2.975, 7.629], [6.047, 0.08, 6.265], [8.922, 8.862, 13.216], [5.942, 1.275, 8.602], [6.885, 3.598, 11.65], [10.173, 9.781, 6.006], [5.24, 0.084, 9.437], [8.738, 3.546, 5.847], [3.115, 6.844, 19.338], [0.667, 8.96, 8.571], [5.35, 3.881, 12.063], [5.042, 7.792, 17.759], [2.269, 2.31, 13.816], [4.805, 10.475, 15.873], [1.92, 4.453, 24.047], [8.917, 4.446, 24.054], [0.168, 0.311, 23.756], [0.174, 7.036, 25.149], [6.986, 3.08, 21.434], [5.393, 1.722, 21.656], [7.172, 5.562, 23.769], [8.965, 5.317, 20.032], [7.172, 0.313, 23.763], [5.423, 5.892, 25.58], [0.153, 3.033, 23.565], [3.67, 1.783, 25.148], [1.799, 4.331, 21.844], [1.918, 0.643, 25.566], [3.143, 4.604, 13.194], [5.417, 3.081, 25.533], [7.47, 0.54, 15.796], [1.929, 8.336, 25.512], [3.688, 8.285, 23.56], [0.165, 1.784, 25.148], [0.523, 4.354, 13.039], [3.678, 7.038, 25.148], [5.358, 4.154, 21.97], [8.924, 8.333, 25.526], [7.801, 8.366, 17.019], [1.924, 5.896, 25.572], [1.912, 3.083, 25.515], [5.424, 9.698, 24.044], [0.233, 7.962, 21.378], [8.92, 0.638, 25.573], [3.673, 0.313, 23.754], [5.428, 8.334, 25.523], [7.114, 7.959, 21.442], [1.638, 10.455, 16.82], [5.423, 4.447, 24.056], [8.87, 6.814, 21.473], [3.714, 2.82, 21.452], [2.583, 1.799, 16.416], [3.771, 7.94, 21.507], [5.415, 0.638, 25.571], [6.694, 5.765, 16.816], [4.068, 9.113, 19.799], [7.168, 1.784, 25.156], [3.391, 4.238, 20.023], [8.919, 9.697, 24.046], [1.967, 9.396, 21.824], [8.927, 5.891, 25.577], [3.678, 3.034, 23.567], [5.427, 6.929, 21.443], [3.676, 5.56, 23.764], [1.673, 0.39, 20.301], [9.896, 3.399, 16.426], [8.731, 0.145, 18.053], [7.037, 9.28, 19.882], [8.911, 3.081, 25.531], [7.166, 3.031, 23.57], [1.922, 9.702, 24.04], [8.904, 9.364, 21.87], [0.17, 5.559, 23.763], [5.511, 0.283, 20.26], [1.261, 1.154, 18.419], [8.835, 10.409, 20.064], [8.961, 5.322, 17.88], [3.605, 1.16, 20.068], [8.939, 4.014, 21.884], [1.359, 3.258, 17.073], [1.913, 1.786, 21.761], [0.168, 8.284, 23.563], [7.176, 7.038, 25.155], [0.237, 2.954, 21.544], [7.178, 8.282, 23.565], [8.936, 9.056, 14.797], [8.374, 5.342, 14.851], [0.306, 6.513, 19.868], [7.431, 4.099, 19.832], [2.407, 10.236, 14.9], [9.204, 10.014, 16.412], [1.824, 4.852, 18.191], [2.056, 6.788, 21.518], [6.347, 6.699, 13.481], [3.493, 1.16, 14.568], [10.341, 0.774, 15.888], [0.254, 4.089, 19.886], [5.037, 8.4, 12.708], [4.937, 2.367, 15.322], [0.202, 9.337, 19.921], [7.382, 6.761, 19.436], [6.767, 7.203, 17.804], [7.191, 3.117, 16.611], [1.911, 5.343, 20.006], [8.397, 4.398, 16.444], [5.768, 1.046, 18.184], [10.23, 1.273, 20.652], [1.765, 4.24, 15.455], [5.948, 1.238, 16.417], [0.07, 9.015, 16.976], [0.586, 6.254, 11.816], [4.354, 0.629, 13.167], [7.451, 1.29, 20.503]]}, "structure_after_r2SCAN": {"cell_angstrom": [10.5, 10.5, 31.0], "elements": "O O O O O O Si Si Si O O O Si O Si Si Si Si O O O O O Si O O O Si O O Si O O O Si O O O Si O O Si O O O O O Si Si O Si O O O O O Si O O Si O Si O Si Si Si O O Si O O O O Hf Hf O Hf Hf O O Hf O O O Hf O O O O O O O Hf O Hf O O O O O Hf Hf O O O Hf Hf Hf O Hf O Hf O O O Hf O Hf O O O O O Hf O O O O O Hf O O Hf O Hf O O O Hf O O Hf Hf O O O O O O W O O O W O O Pb O O O W O W W O O O W O Pb O O", "tags": "1100110000001101000110000111010110110110110000010000101110000101010101111222211212222121212221212122212221121111211212122121111222121111111122121111111111111111111111111111", "positions_angstrom": [[7.713, 4.74, 12.471], [8.739, 7.303, 12.966], [2.245, 6.961, 6.207], [9.739, 0.756, 5.42], [1.263, 0.9, 11.245], [6.189, 10.458, 10.724], [4.377, 3.445, 6.988], [8.325, 4.834, 6.769], [2.793, 5.748, 7.135], [3.972, 4.904, 6.356], [1.731, 2.239, 9.058], [9.006, 8.667, 5.748], [1.625, 4.091, 13.838], [10.179, 9.533, 12.566], [6.05, 4.673, 8.996], [7.592, 6.113, 13.341], [5.438, 9.182, 6.825], [8.047, 7.608, 6.545], [8.058, 1.578, 7.191], [3.083, 2.758, 11.259], [4.005, 7.871, 10.75], [2.16, 9.079, 7.958], [0.265, 2.458, 6.997], [9.608, 6.411, 8.78], [4.755, 3.789, 8.548], [6.948, 3.85, 10.069], [2.152, 9.236, 17.61], [-0.03, 10.416, 11.2], [3.973, 8.956, 6.149], [7.236, 2.079, 12.002], [6.451, 1.424, 7.069], [3.693, 0.552, 9.889], [4.816, 9.79, 21.95], [10.213, 9.863, 7.627], [7.508, 0.558, 11.496], [3.366, 5.309, 10.761], [1.187, 9.284, 5.55], [5.614, 6.074, 9.64], [3.716, 4.132, 11.816], [9.506, 5.06, 7.881], [9.513, 6.036, 10.322], [3.089, 8.41, 18.555], [5.422, 9.258, 8.468], [1.712, 4.614, 7.607], [3.032, 2.526, 6.875], [6.487, 8.022, 6.418], [5.645, 2.652, 6.357], [4.065, 6.525, 9.903], [9.346, 2.083, 6.331], [3.34, 6.514, 8.448], [2.411, 8.58, 6.422], [6.914, 4.845, 7.615], [7.586, 9.849, 12.616], [8.411, 7.38, 8.154], [0.426, 9.342, 10.098], [9.008, 0.565, 10.821], [2.474, 1.586, 10.348], [0.404, 7.352, 8.551], [8.251, 6.157, 5.832], [1.647, 2.975, 7.629], [6.047, 0.08, 6.265], [8.8, 8.942, 13.235], [5.942, 1.275, 8.602], [6.824, 3.638, 11.666], [10.173, 9.781, 6.006], [5.205, 0.096, 9.421], [8.738, 3.546, 5.847], [2.522, 7.142, 19.381], [0.667, 8.96, 8.571], [5.282, 3.882, 12.081], [4.456, 7.958, 17.757], [1.892, 2.448, 13.838], [4.34, 10.701, 15.983], [1.312, 4.75, 24.068], [8.309, 4.744, 24.074], [-0.44, 0.609, 23.776], [-0.435, 7.334, 25.169], [6.389, 3.389, 21.452], [4.808, 2.02, 21.68], [6.563, 5.859, 23.789], [8.38, 5.596, 20.058], [6.563, 0.61, 23.783], [4.814, 6.19, 25.6], [-0.456, 3.33, 23.585], [3.061, 2.081, 25.169], [1.186, 4.637, 21.873], [1.31, 0.941, 25.586], [3.05, 4.609, 13.217], [4.809, 3.378, 25.553], [6.98, 0.732, 15.766], [1.32, 8.634, 25.532], [3.079, 8.583, 23.58], [-0.444, 2.082, 25.168], [0.404, 4.59, 12.957], [3.07, 7.336, 25.168], [4.748, 4.448, 21.986], [8.316, 8.631, 25.546], [7.201, 8.651, 16.944], [1.316, 6.194, 25.592], [1.303, 3.38, 25.535], [4.815, 9.995, 24.064], [-0.362, 8.252, 21.401], [8.312, 0.936, 25.594], [3.064, 0.61, 23.774], [4.82, 8.632, 25.544], [6.523, 8.273, 21.468], [1.083, 10.711, 16.847], [4.815, 4.745, 24.076], [8.258, 7.111, 21.483], [3.123, 3.104, 21.477], [2.108, 1.999, 16.443], [3.181, 8.236, 21.517], [4.806, 0.935, 25.592], [6.246, 5.995, 16.767], [3.539, 9.38, 19.791], [6.559, 2.082, 25.176], [2.774, 4.505, 20.034], [8.311, 9.995, 24.067], [1.383, 9.691, 21.845], [8.318, 6.188, 25.598], [3.069, 3.331, 23.587], [4.845, 7.234, 21.452], [3.067, 5.858, 23.784], [1.077, 0.684, 20.329], [9.508, 3.631, 16.413], [8.193, 0.379, 18.058], [6.456, 9.579, 19.907], [8.302, 3.379, 25.552], [6.557, 3.328, 23.591], [1.313, 10.0, 24.06], [8.301, 9.665, 21.893], [-0.439, 5.856, 23.783], [4.934, 0.585, 20.278], [0.729, 1.4, 18.436], [8.246, 10.714, 20.069], [8.473, 5.511, 17.915], [3.025, 1.439, 20.101], [8.34, 4.312, 21.901], [0.959, 3.553, 17.021], [1.319, 2.092, 21.775], [-0.441, 8.581, 23.583], [6.567, 7.336, 25.175], [-0.36, 3.246, 21.564], [6.569, 8.58, 23.586], [8.666, 9.172, 14.808], [8.038, 5.546, 14.874], [-0.286, 6.809, 19.896], [6.811, 4.433, 19.858], [1.938, 10.404, 14.966], [8.69, 10.186, 16.433], [1.239, 5.164, 18.2], [1.47, 7.081, 21.553], [6.183, 6.817, 13.291], [3.076, 1.272, 14.626], [9.815, 0.957, 15.883], [-0.335, 4.375, 19.911], [4.936, 8.554, 12.622], [4.494, 2.569, 15.337], [-0.39, 9.622, 19.958], [6.864, 7.074, 19.351], [6.206, 7.445, 17.735], [6.774, 3.327, 16.618], [1.31, 5.632, 20.016], [7.987, 4.604, 16.456], [5.292, 1.351, 18.224], [9.647, 1.569, 20.661], [1.489, 4.475, 15.418], [5.502, 1.483, 16.451], [-0.471, 9.233, 17.106], [0.541, 6.452, 11.777], [3.948, 0.713, 13.249], [6.876, 1.599, 20.539]]}, "run_times": ["melt and quench of 2 cells with the learned potential PET-MAD, 64 runs (172 atoms): 2,232 to 5,396 s each on 4 vCPUs (AMD EPYC, Intel Xeon).", "r²SCAN relaxation, 128 runs (172 atoms): 120 to 1,000 s each on 16 vCPUs (AMD EPYC, Intel Xeon).", "HSE06 single point, 4 runs (172 atoms): 479 to 562 s each on 16 vCPUs (AMD EPYC)."]}